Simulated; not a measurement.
{"formula": "Cs3Ce2YSe6", "space_group": "C2/m", "property": "orbital make-up of the electronic states", "method": {"name": "r²SCAN+rVV10, with Löwdin's projections of the states", "program": "our DFT code", "known_error": "In our tests on 61 crystals, our DFT code and VASP agreed within 0.05 eV on a centre and 1 point on a share nine times in ten, but another choice of orbitals often changes a share by 10 to 60% of itself, and typically moves a centre by 0.1 eV, or by 0.3 for an early metal's d and 0.7 for a metal's p."}, "notes": ["Our DFT code projects the states on free atoms' orbitals, made orthogonal by Löwdin's method, and our own script averages over energy, so counts and shares are approximate.", "A shell's centre is the mean energy of the middle 80% of its filled states, over all its element's atoms, and its marks are the means around their 10% and 90% points. Its count includes its share of the bonds, so a formally empty shell has one too.", "Energies are from the valence-band top, and states are counted down to −12 eV, or −17 for Cs 5p, Ce 5d, Y 4d and Se 4p. A shell may have gaps between its marks, so its centre is a mean and needn't be a level. Weight in a distant band can pull a mark far out, and the centre too.", "The shares of the highest filled and the lowest empty state are means over any states that are degenerate with them. Those within 0.3 eV can differ, since a flatter band nearby can outweigh that state.", "The rest of the states lies in shells that aren't named, such as most elements' outer s, or in no orbital, as between the atoms. Most metals' empty p shells aren't projected on, so their neighbours' counts and shares take in part of that weight.", "The empty d shell of Cs isn't projected on, so the other atoms' shares take in part of that weight.", "The d shells of Ce and Y are wide enough to take in part of the neighbours' states, so their weight in the filled states can be too high.", "These states are calculated without spin–orbit coupling, which would split Ce 4f, Cs 5p and Se 4p.", "The remaining notes are on the crystal's structure and ground state.", "r²SCAN leaves the 4f electron of trivalent Ce at the Fermi level, which can make an insulator a metal. A partly filled 4f shell has several states in r²SCAN, and a calculation can end in one that is up to 0.1 eV per atom above the lowest.", "r²SCAN+rVV10 can choose the wrong magnetic order, or give one to a crystal that really has none."], "caution": "The crystal's structure or ground state is in some doubt; see the notes after the results.", "values": {"filled_shells": {"Cs 5p": {"electrons_per_atom": 6.0, "centre_eV": -9.48, "lower_mark_eV": -9.9, "upper_mark_eV": -9.3}, "Ce 5d": {"electrons_per_atom": 1.7, "centre_eV": null, "lower_mark_eV": null, "upper_mark_eV": -2.3}, "Ce 4f": {"electrons_per_atom": 1.2, "centre_eV": -0.2, "lower_mark_eV": -2.0, "upper_mark_eV": 0.0}, "Y 4d": {"electrons_per_atom": 1.7, "centre_eV": null, "lower_mark_eV": null, "upper_mark_eV": -2.4}, "Se 4p": {"electrons_per_atom": 4.9, "centre_eV": -2.64, "lower_mark_eV": -3.6, "upper_mark_eV": -1.8}}, "shares_within_0.3_eV_of_the_valence_band_top_percent": {"Ce 4f": 99}, "shares_within_0.3_eV_of_the_conduction_band_bottom_percent": {"Ce 4f": 84, "Ce 5d": 6, "Y 4d": 4, "Se 4p": 2, "the rest": 5}, "shares_of_the_highest_filled_state_percent": {"Ce 4f": 100}, "shares_of_the_lowest_empty_state_percent": {"Ce 5d": 44, "Y 4d": 20, "Se 4p": 5, "the rest": 31}}, "structure": {"cell": {"a": 7.526, "b": 13.034, "c": 8.682, "beta": 106.8}, "sites": [["Cs", "2a", 0, 0, 0], ["Cs", "4g", 0, 0.3313, 0], ["Ce", "4h", 0, 0.1665, 0.5], ["Y", "2d", 0, 0.5, 0.5], ["Se", "4i", 0.2395, 0, 0.6905], ["Se", "8j", 0.2252, 0.338, 0.6894]], "relaxed_in": "r²SCAN+rVV10", "starting_structure": "a calculated one from the Alexandria database"}, "ground_state": {"method": "r²SCAN+rVV10", "program": "our DFT code", "energy_above_hull_meV_per_atom": 3, "magnetic_order": "antiferromagnetic", "kind_of_order_is_decided_in_this_method": false}, "notes_on_the_results": {"notes": ["Part of Ce 5d lies far down, among the s bands, which pull its lower mark down to −11.8 eV, and can pull its centre too, which comes out at −3.75 eV, so neither is given as a value.", "Part of Y 4d lies far down, among the s bands, which pull its lower mark down to −11.3 eV, and can pull its centre too, which comes out at −3.60 eV, so neither is given as a value.", "The highest energy at which Cs 5p holds most of the states is −9.21 eV, and the next band begins 5.05 eV above that.", "The remaining notes are on the crystal's structure and ground state.", "The magnetic order is undecided, since the lowest states are too close to rank with confidence.", "The gap depends on the order: in r²SCAN+rVV10 and on the same k-points, another state, with a net moment of 2.0 μB per formula unit, has a gap that is 0.09 eV narrower.", "Beside the open 4f shell of trivalent Ce, the gap in r²SCAN+rVV10 usually opens at the 4f levels, and one of this size was typically a third of HSE06's in our tests."]}, "run_times": {"this_property": ["Our DFT code, r²SCAN+rVV10 single point with density of states (12 atoms, 100 k-points, 567-point k-mesh for the density of states, spin-polarised): 3.8 min on 16 vCPUs (Intel Xeon)."]}}